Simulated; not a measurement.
{"formula": "LiVP2Se6", "space_group": "C2", "property": "relaxed structure and formation energy", "method": {"name": "r²SCAN+rVV10", "program": "dft", "known_error": "On layered crystals in our tests, it missed measured formation enthalpies by 0.08 eV per atom and volumes by 1.9% on average. Its competing phases and elements may have used any of our builds. Put on one zero, their energies agreed within 0.13 meV per atom in nine of ten, but about one magnetic run in fifty ended in another state."}, "notes": ["A learned potential took the relaxation's first steps, and DFT finished it. No distortion of lower symmetry was looked for, except any that an order of spins or orbitals brings, so the crystal may be unstable against one.", "The hull is built from a list of measured and predicted phases of these elements, in the same method. Most of those were relaxed by a learned potential and then loosely by DFT, which in a few left the potential's cell as it was.", "In our tests the cohesive energies of 22 transition metals missed by 0.4 eV per atom on average, and a compound carries its elements' errors in proportion.", "A label such as Se1 counts that element's sites, in the structure's order.", "Through its 6 Se, Li shares edges with 3 V, and corners with 6 P. Through its 6 Se, V shares edges with 3 Li, and corners with 6 P. Through its 3 Se, P shares corners with 3 Li and 3 V.", "The formation energy is relative to bcc Li, bcc V, black P (measured enthalpies usually start from red P or else from white P, which lies higher) and trigonal Se.", "Our list of phases has no other structure of this formula, so none was compared.", "r²SCAN+rVV10 can choose the wrong magnetic order, or give one to a crystal that really has none."], "caution": "Some of these results are doubtful; see the notes after them.", "values": {"formation_energy_eV_per_atom": -0.59, "energy_above_hull_meV_per_atom": 0, "cohesive_energy_eV_per_atom": 3.58, "band_gap_eV": 0.25, "gap_is_direct": false, "least_direct_gap_eV": 0.31, "density_g_per_cm3": 4.33, "volume_Å3_per_atom": 22.76, "magnetic_order": "ferromagnetic", "kind_of_order_is_decided_in_this_method": false, "net_moment_μB_per_formula_unit": 2.0, "dimensions_of_bonding": 2, "is_polar": true, "nearest_neighbours_Å": {"P–P": 2.19, "P–Se": 2.2, "V–Se": 2.58, "Li–Se": 2.72}, "neighbours": {"Li": "6 Se (4 at 2.72 and 2 at 2.73 Å) [LiSe₆ octahedron, angles 87 to 95°]", "V": "6 Se (2 at 2.58, 2 at 2.59 and 2 at 2.60 Å) [VSe₆ octahedron, angles 84 to 97°]", "P": "1 P at 2.19 Å and 3 Se at 2.20 Å", "Se1": "1 P at 2.20 Å, 1 V at 2.59 Å and 1 Li at 2.73 Å", "Se2": "1 P at 2.20 Å, 1 V at 2.58 Å and 1 Li at 2.72 Å", "Se3": "1 P at 2.20 Å, 1 V at 2.60 Å and 1 Li at 2.72 Å"}, "shortest_distances_of_other_pairs_Å": {"Li–V": 3.62}, "lowest_mixture_of_other_formulas": [{"formula": "VPSe3", "space_group": "R-3", "share_of_atoms": 0.5, "formation_energy_eV_per_atom": -0.602, "structure_is_by_analogy": true}, {"formula": "Li4P2Se6", "space_group": "P-3m1", "share_of_atoms": 0.3, "formation_energy_eV_per_atom": -0.858, "structure_is_by_analogy": true}, {"formula": "P2Se7", "space_group": "P-1", "share_of_atoms": 0.169, "formation_energy_eV_per_atom": -0.041, "structure_is_by_analogy": true}, {"formula": "P2Se3", "space_group": "P2_1/c", "share_of_atoms": 0.031, "formation_energy_eV_per_atom": -0.069, "structure_is_by_analogy": true}], "energy_above_that_mixture_meV_per_atom": -22}, "structure": {"cell": {"a": 6.283, "b": 10.897, "c": 6.953, "beta": 107.03}, "sites": [["Li", "2a", 0, 0, 0], ["V", "2a", 0, 0.3349, 0], ["P", "4c", 0.0537, 0.6666, 0.165], ["Se", "4c", 0.2363, 0.493, 0.2502], ["Se", "4c", 0.2368, 0.3318, 0.7524], ["Se", "4c", 0.2418, 0.1757, 0.2476]], "relaxed_in": "r²SCAN+rVV10", "before_relaxation": {"source": "a calculated one, made by putting other elements into a structure from the Materials Project or the Crystallography Open Database and relaxing it with the learned potential PET-OMat", "space_group": "C2", "cell": {"a": 6.324, "b": 11.041, "c": 7.581, "beta": 105.4}, "sites": [["Li", "2a", 0, 0, 0], ["V", "2a", 0, 0.3317, 0], ["P", "4c", 0.0484, 0.6649, 0.1512], ["Se", "4c", 0.2211, 0.4891, 0.2294], ["Se", "4c", 0.2347, 0.3257, 0.7681], ["Se", "4c", 0.2356, 0.1796, 0.2315]]}}, "notes_on_the_results": {"notes": ["Another state ties with parallel spins, which are shown by convention.", "The strongest bonds, judged by their lengths, form layers, and the shortest contact between those is Se–Se at 3.88 Å.", "The magnetic order is undecided, since the lowest states are too close to rank with confidence.", "The gap depends on the order: in r²SCAN+rVV10 and on the same k-points, another state, with opposed spins and no net moment, has a gap that is 0.18 eV wider.", "The band gap is indirect, from a point near k = (0.31, 1, −0.17) to a point near k = (0.23, 0.96, 0.04). At their nearest, the two edges' k-points lie 0.20 Å⁻¹ apart. Both edges of the gap belong to the majority spin. The least direct gap within one spin lies at a point near k = (0.28, 1, −0.06). Here k is in the reciprocal axes of the conventional cell.", "Calculated moments can open a gap as narrow as this crystal's in one that is really a metal, as r²SCAN's do in TaSe₂, though a real gap may also be wider."]}, "run_times": {"relaxation_and_ground_state": ["The learned potential PET-OMat, first guess at the structure, which DFT may not use (10 atoms): 8 s on 4 vCPUs (Intel Xeon).", "r²SCAN+rVV10 single point, 2 runs (10 atoms, spin-polarised): 32 s (40 k-points) and 2.3 min (192 k-points) on 4 vCPUs.", "r²SCAN+rVV10 relaxation, 2 runs (10 atoms, spin-polarised): 4 s (192 k-points, 2 steps) and 7 s (80 k-points, 9 steps) on one H100 GPU.", "r²SCAN+rVV10 relaxation (10 atoms, 100 k-points, spin-polarised, 2 steps): 12 s on 16 vCPUs (AMD EPYC).", "r²SCAN+rVV10 relaxation (10 atoms, 180 k-points, spin-polarised, 2 steps): 2.3 min on 4 vCPUs (Intel Xeon Platinum 8259CL).", "r²SCAN+rVV10 single point, 3 runs (10 atoms, light settings): from 13 s (60 k-points) to 22 s (4×4×4 k-mesh, spin-polarised) on 4 vCPUs (Intel Xeon), summing to 57 s.", "r²SCAN+rVV10 single point, 13 runs (spin-polarised, light settings): from 10 s (20 atoms, 30 k-points) to 60 s (20 atoms, 90 k-points) on 16 vCPUs, summing to 4.2 min.", "r²SCAN+rVV10 relaxation (20 atoms, 96 k-points, spin-polarised, 2 steps): 30 s on 16 vCPUs (AMD EPYC).", "r²SCAN+rVV10 single point with band energies, 2 runs (10 atoms, 192 k-points, spin-polarised): 4 s (bands at 44 k-points) and 4 s (bands at 198 k-points) on one H100 GPU.", "r²SCAN+rVV10 single point with band energies (10 atoms, 192 k-points, bands at 47 k-points, spin-polarised): 79 s on 4 vCPUs (AMD EPYC 9R14).", "Together these used 1.8 vCPU-hours and 19 s of an H100."]}}